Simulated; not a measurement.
{"formula": "CaMg(AsO4)F", "space_group": "C2/c", "property": "point defect", "of": {"defect": "N on O's site", "site": ["O", "8f", 0.1133, 0.2152, 0.6203]}, "method": {"name": "HSE06 supercell at one k-point, with the atoms held where r²SCAN left them after a search in PBEsol, and corrected for its size", "program": "VASP 6.6.1, with our DFT code for the band gap and the permittivities, and pydefect 0.10.1 for the correction"}, "notes": ["The remaining notes are on the crystal's structure and ground state.", "The gap in r²SCAN is typically 20 to 30% too narrow, by our tests."], "caution": "Some of these results are doubtful; see the notes after them.", "structure": {"cell": {"a": 6.698, "b": 8.944, "c": 7.066, "beta": 113.42}, "sites": [["Ca", "4e", 0, 0.3322, 0.25], ["Mg", "4a", 0, 0, 0], ["As", "4e", 0, 0.6787, 0.25], ["O", "8f", 0.1133, 0.2152, 0.6203], ["O", "8f", 0.179, 0.438, 0.9231], ["F", "4e", 0, 0.0818, 0.25]], "relaxed_in": "r²SCAN", "starting_structure": "a calculated one from the Materials Project"}, "values": {"host_band_gap_eV": 6.32, "stable_charges": null, "transition_levels": [{"charges": "+3/+2", "above_valence_band_eV": 1.41, "below_conduction_band_eV": 4.91}, {"charges": "+2/0", "above_valence_band_eV": null, "below_conduction_band_eV": null}, {"charges": "0/-1", "above_valence_band_eV": 2.91, "below_conduction_band_eV": 3.41}]}, "ground_state": {"method": "r²SCAN", "program": "our DFT code", "energy_above_hull_meV_per_atom": 0, "magnetic_order": "none"}, "notes_on_the_results": {"notes": ["Charges from +3 to −1 were calculated, in a supercell of 80 atoms whose images lie 10.0 Å apart. There, at one mean-value k-point, away from Γ, VASP relaxed 19 defect structures with PBEsol, and then, with r²SCAN, the best at each charge that the defect held. A relaxation stops, often at its first step in the second functional, once it is predicted to gain under 4 meV more in the first or 8 meV in the second, and that gain is counted. One that runs out of steps may have up to 50 meV left. The size correction (after Kumagai and Oba) uses a static permittivity of 7.9 to 15.1 by axis. Of two sites it is on the one that is lowest at a charge of −1, by 0.01 eV in PBEsol. Its other charges were started only there, and on another site its levels may differ.", "VASP then ran HSE06 on five of the defect's structures and on the perfect cell, with the atoms held. Those are the states that were stable in r²SCAN or might become so, and the hybrid hasn't tested any other charge. The valence-band top is the perfect cell's highest level, moved by r²SCAN's step from its k-point to the true top, and the gap of 6.3 eV is HSE06's by our DFT code.", "The study in r²SCAN has these doubts. The closed shell at a charge of +1 came out unstable beside a stable open one, from whose structure it wasn't started. So a lower form or spin of it may have been missed, and its energy and levels aren't settled. The hybrid ran only on its structures, so a level beside a charge of +1 isn't settled here either.", "As the Fermi level rises through the gap, the defect's charge seems to go from +3 to +2, then 0, then −1. (+3/+2) lies 1.41 eV above the valence-band top and 4.91 eV below the conduction-band bottom. (+2/0) isn't settled, and came out 2.11 eV above the valence-band top and 4.21 eV below the conduction-band bottom. It takes more than one electron at once (negative U), and there the charge +1 lies 0.22 eV higher. (0/−1) lies 2.91 eV above the valence-band top and 3.41 eV below the conduction-band bottom.", "Counting from the valence-band top, the study from r²SCAN's energies, in the same gap, has (+3/+2) at 1.38 eV; (+2/0) at 1.93 eV; (0/−1) at 2.93 eV. Not all of that study's levels are settled.", "At a charge of −1, it has 1 As at 1.69 Å, 1 Mg at 2.07 Å and 2 Ca at 2.33 to 2.40 Å, where O had 1 As at 1.69 Å, 1 Mg at 2.12 Å and 1 Ca at 2.42 Å. At a charge of 0, with one unpaired electron and 84% of the atoms' spin on one N, it has 1 As at 1.75 Å, 1 Mg at 2.13 Å and 1 Ca at 2.40 Å, where O had 1 As at 1.69 Å, 1 Mg at 2.12 Å and 1 Ca at 2.42 Å. At a charge of +2, with one unpaired electron and 94% of the atoms' spin on one N and one O, it has 1 O at 1.33 Å, 1 As at 1.86 Å, 1 Mg at 2.28 Å and 1 Ca at 2.42 Å, where O had 1 As at 1.69 Å, 1 Mg at 2.12 Å and 1 Ca at 2.42 Å, and lies 0.8 Å off the site, and one O atom has moved 1.2 Å towards the defect's site. At a charge of +3, it has 1 O at 1.22 Å and 1 Ca at 2.45 Å, where O had 1 As at 1.69 Å, 1 Mg at 2.12 Å and 1 Ca at 2.42 Å (of which 1 Mg is now 2.66 Å away and 1 As is now 1.96 Å away), and lies 0.9 Å off the site, and one O atom has moved 1.3 Å towards the defect's site.", "At a charge of +3, HSE06 leaves a force of 1.5 eV/Å, net of any in the perfect cell, on an atom, so that state might gain up to some tenths of an eV by relaxing.", "No charge more positive than +3 was calculated, though it may reach one, so a level may be missing. Only the nearest neighbours are listed, so longer bonds may be left out.", "HSE06 often makes so wide a gap too narrow, by a few tenths of an eV or, in the widest, by over 2 eV, so levels may lie further from one edge or both than is given, and one just inside the true gap may be missed.", "The remaining notes are on the crystal's structure and ground state.", "The crystal's relaxation began in space group Cc with 16 atoms in the primitive cell, and ended within 0.03 Å of the higher symmetry of space group C2/c."], "on_the_method": {"known_error": "Only two deep acceptors' levels were checked, which were 0.06 and 0.13 eV deeper than measured."}}, "run_times": {"this_property": ["Our DFT code, r²SCAN single point (16 atoms, 48 k-points): 9 s on 4 vCPUs (AMD EPYC).", "Our DFT code, HSE06 single point (16 atoms, 30 k-points): 26 s on 16 vCPUs (AMD EPYC).", "Our DFT code, r²SCAN single point with band energies (16 atoms, 120 k-points, bands at 4 k-points): 17 s on 4 vCPUs (AMD EPYC).", "Our DFT code, r²SCAN DFPT Γ-point phonons, permittivity and Born charges with their ground state (16 atoms, 48 k-points, further k-points of its own for the field's response): 34 s on 16 vCPUs (AMD EPYC).", "pydefect, finite-size charge corrections, 25 runs: 2 to 3 s each on 4 vCPUs (AMD EPYC), summing to 57 s.", "Its runs, timed or not, include those on the perfect crystal, and the semilocal search for the defect's structures."]}}